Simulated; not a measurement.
{"formula": "MgRhAgIn", "space_group": "F-43m", "property": "Bader charges", "method": {"name": "r²SCAN, with Bader's analysis of the density", "program": "our DFT code", "known_error": "In our tests on over 100 crystals, our DFT code's and VASP's mean charges of an element differed by 0.01 e in the median, and by about 0.3 e at most, in perchlorates, where our DFT code's match a calculation with all the electrons."}, "notes": ["A Bader charge is not an oxidation state: in a salt it's usually smaller, and in an alloy it also counts how the atoms share the space.", "Our own script averages the atoms' charges, and gives any maximum of the density on a bond between two like atoms of a non-metal or metalloid to those atoms.", "Electrons between the atoms, as in an electride, count as an atom's unless the density has a maximum there."], "structure": {"cell": {"a": 6.474}, "sites": [["Mg", "4a", 0, 0, 0], ["Rh", "4c", 0.25, 0.25, 0.25], ["Ag", "4d", 0.75, 0.75, 0.75], ["In", "4b", 0.5, 0.5, 0.5]], "relaxed_in": "r²SCAN", "starting_structure": "a calculated one from the Alexandria database"}, "values": {"mean_charges_e": {"Mg": 1.6, "Rh": -1.3, "Ag": -0.63, "In": 0.33}, "mean_basin_volumes_Å3": {"Mg": 5.7, "Rh": 23.7, "Ag": 20.6, "In": 17.9}}, "ground_state": {"method": "r²SCAN", "program": "our DFT code", "energy_above_hull_meV_per_atom": 53, "magnetic_order": "none"}, "run_times": {"this_property": ["Our DFT code, r²SCAN single point with Bader charges (4 atoms, 15×15×15 k-mesh): 15 s on 4 vCPUs (Intel Xeon)."]}}